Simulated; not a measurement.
{"series": "Core levels after adsorption of the chlorosilanes on bare Mo(110)", "what_changes": "the number of Cl", "about": "These values are gathered from the members' own records, and the series may have further members that aren't given here. A pair of members is compared in the methods that have both. The methods disagree on it if two put it in opposite orders, each by more than any stated margin, and it's otherwise too close to tell if one is within that margin. Signs are counted likewise. A percentage is null where the mean size is within the margin. Agreement between methods doesn't show that they're right.", "quantities": [{"quantity": "Si 2p3/2 binding energy from the Fermi level, in eV", "methods_and_checks": ["Plane-wave PAW DFT in VASP 6.6.1, as the difference of total energies with and without a core hole, corrected on a surface for the hole's periodic images. Each functional takes the same structure, which r²SCAN+rVV10 in our DFT code relaxed, mostly from a learned potential's proposal. Each element's binding energies are tied to one measured line, so the functionals' agreement on their size shows little, and it's their changes between members that test them. The runs have a frozen core, and on our test molecules r²SCAN's 2p shifts of Al, Si, P and S were on average 6 to 7% larger than all-electron PySCF's, by up to 0.6 eV, and some metals' were off by as large a share or more. A small shift whose initial- and final-state parts nearly cancel can be off by a larger one. A member with unlike atoms of an element gives the sort that its note names. Unless the quantity names an element, that atom can be of another element from one member to the next, as the one that binds comes first. Outside metals each face has its own zero, its vacuum level, so a change of binding energy between faces includes that of their potentials, and spectra wouldn't show it as it stands. Members can differ in their site and coverage, and their own records have the known errors."], "members": [{"member": "SiH4", "note": "2p3/2 of Si in SiH4, bonded to 4 H, and to 3 Mo of the surface; its own record has a doubt; its sort is unchecked against measurements", "r²SCAN": 100.09, "RPBE": 100.13, "PBEsol": 100.14}, {"member": "SiH3Cl", "note": "2p3/2 of Si in SiH3Cl, bonded to 3 H and Cl, and to 3 Mo of the surface; its sort is unchecked against measurements", "r²SCAN": 100.71, "RPBE": 100.7, "PBEsol": 100.71}, {"member": "SiH2Cl2", "note": "2p3/2 of Si in SiH2Cl2, bonded to 2 H and 2 Cl, and to 3 Mo of the surface; its sort is unchecked against measurements", "r²SCAN": 101.03, "RPBE": 101.0, "PBEsol": 101.01}, {"member": "SiHCl3", "note": "2p3/2 of Si in SiHCl3, bonded to H and 3 Cl; its sort is unchecked against measurements", "r²SCAN": 103.08, "RPBE": 102.81, "PBEsol": 102.78}, {"member": "SiCl4", "note": "2p3/2 of Si in SiCl4, bonded to 4 Cl; its sort is unchecked against measurements", "r²SCAN": 103.28, "RPBE": 102.98, "PBEsol": 102.98}], "agreement": {"margin": 0.1, "all methods": {"on_each_member's_sign": {"agree": 5, "disagree": 0}, "on_each_pair's_order": {"agree": 10, "disagree": 0}}, "RPBE against r²SCAN": {"on_each_member's_sign": {"agree": 5, "disagree": 0}, "on_each_pair's_order": {"agree": 10, "disagree": 0}, "mean_difference": -0.114, "mean_absolute_difference_as_percent_of_the_mean_size": 0.1, "mean_absolute_difference_in_changes_between_members_as_percent_of_their_mean_size": 10.7}, "PBEsol against r²SCAN": {"on_each_member's_sign": {"agree": 5, "disagree": 0}, "on_each_pair's_order": {"agree": 10, "disagree": 0}, "mean_difference": -0.114, "mean_absolute_difference_as_percent_of_the_mean_size": 0.1, "mean_absolute_difference_in_changes_between_members_as_percent_of_their_mean_size": 11.4}}}, {"quantity": "shift of the named atom's line from the free molecule's, in eV", "methods_and_checks": ["Plane-wave PAW DFT in VASP 6.6.1, as the difference of total energies with and without a core hole, corrected on a surface for the hole's periodic images. Each functional takes the same structure, which r²SCAN+rVV10 in our DFT code relaxed, mostly from a learned potential's proposal. Each element's binding energies are tied to one measured line, so the functionals' agreement on their size shows little, and it's their changes between members that test them. The runs have a frozen core, and on our test molecules r²SCAN's 2p shifts of Al, Si, P and S were on average 6 to 7% larger than all-electron PySCF's, by up to 0.6 eV, and some metals' were off by as large a share or more. A small shift whose initial- and final-state parts nearly cancel can be off by a larger one. A member with unlike atoms of an element gives the sort that its note names. Unless the quantity names an element, that atom can be of another element from one member to the next, as the one that binds comes first. Outside metals each face has its own zero, its vacuum level, so a change of binding energy between faces includes that of their potentials, and spectra wouldn't show it as it stands. Members can differ in their site and coverage, and their own records have the known errors."], "members": [{"member": "SiH4", "note": "2p3/2 of Si in SiH4, bonded to 4 H, and to 3 Mo of the surface; counted from free SiH4's Si bonded to 4 H; its own record has a doubt; its sort is unchecked against measurements", "r²SCAN": -2.38, "RPBE": -2.53, "PBEsol": -2.22}, {"member": "SiH3Cl", "note": "2p3/2 of Si in SiH3Cl, bonded to 3 H and Cl, and to 3 Mo of the surface; counted from free SiH3Cl's Si bonded to 3 H and Cl; its sort is unchecked against measurements", "r²SCAN": -2.71, "RPBE": -2.83, "PBEsol": -2.55}, {"member": "SiH2Cl2", "note": "2p3/2 of Si in SiH2Cl2, bonded to 2 H and 2 Cl, and to 3 Mo of the surface; counted from free SiH2Cl2's Si bonded to 2 H and 2 Cl; its sort is unchecked against measurements", "r²SCAN": -3.18, "RPBE": -3.25, "PBEsol": -2.99}, {"member": "SiHCl3", "note": "2p3/2 of Si in SiHCl3, bonded to H and 3 Cl; counted from free SiHCl3's Si bonded to H and 3 Cl; its sort is unchecked against measurements", "r²SCAN": -1.83, "RPBE": -2.07, "PBEsol": -1.86}, {"member": "SiCl4", "note": "2p3/2 of Si in SiCl4, bonded to 4 Cl; counted from free SiCl4's Si bonded to 4 Cl; its sort is unchecked against measurements", "r²SCAN": -2.29, "RPBE": -2.49, "PBEsol": -2.26}], "agreement": {"margin": 0.1, "all methods": {"on_each_member's_sign": {"agree": 5, "disagree": 0}, "on_each_pair's_order": {"agree": 9, "disagree": 0, "too_close_to_tell": 1}}, "RPBE against r²SCAN": {"on_each_member's_sign": {"agree": 5, "disagree": 0}, "on_each_pair's_order": {"agree": 9, "disagree": 0, "too_close_to_tell": 1}, "mean_difference": -0.156, "mean_absolute_difference_as_percent_of_the_mean_size": 6.3, "mean_absolute_difference_in_changes_between_members_as_percent_of_their_mean_size": 13.5}, "PBEsol against r²SCAN": {"on_each_member's_sign": {"agree": 5, "disagree": 0}, "on_each_pair's_order": {"agree": 9, "disagree": 0, "too_close_to_tell": 1}, "mean_difference": 0.102, "mean_absolute_difference_as_percent_of_the_mean_size": 4.6, "mean_absolute_difference_in_changes_between_members_as_percent_of_their_mean_size": 18.3}}}, {"quantity": "shift from the substrate's own line, of a surface atom that the species has changed, in eV", "methods_and_checks": ["Plane-wave PAW DFT in VASP 6.6.1, as the difference of total energies with and without a core hole, corrected on a surface for the hole's periodic images. Each functional takes the same structure, which r²SCAN+rVV10 in our DFT code relaxed, mostly from a learned potential's proposal. Each element's binding energies are tied to one measured line, so the functionals' agreement on their size shows little, and it's their changes between members that test them. The runs have a frozen core, and on our test molecules r²SCAN's 2p shifts of Al, Si, P and S were on average 6 to 7% larger than all-electron PySCF's, by up to 0.6 eV, and some metals' were off by as large a share or more. A small shift whose initial- and final-state parts nearly cancel can be off by a larger one. A member with unlike atoms of an element gives the sort that its note names. Unless the quantity names an element, that atom can be of another element from one member to the next, as the one that binds comes first. Outside metals each face has its own zero, its vacuum level, so a change of binding energy between faces includes that of their potentials, and spectra wouldn't show it as it stands. Members can differ in their site and coverage, and their own records have the known errors."], "members": [{"member": "SiH4", "note": "3d5/2 of surface Mo bonded to H and 10 Mo, and to Si of the species; its own record has a doubt; its sort is unchecked against measurements", "r²SCAN": -0.23, "RPBE": -0.23, "PBEsol": -0.25}, {"member": "SiH3Cl", "note": "3d5/2 of surface Mo bonded to H and 10 Mo, and to Si of the species; its sort is unchecked against measurements", "r²SCAN": -0.25, "RPBE": -0.25, "PBEsol": -0.26}, {"member": "SiH2Cl2", "note": "3d5/2 of surface Mo bonded to H and 10 Mo, and to Si of the species; its sort is unchecked against measurements", "r²SCAN": -0.25, "RPBE": -0.25, "PBEsol": -0.26}, {"member": "SiHCl3", "note": "3d5/2 of surface Mo bonded to 10 Mo, and to Cl of the species; its sort is unchecked against measurements", "r²SCAN": -0.17, "RPBE": -0.18, "PBEsol": -0.17}, {"member": "SiCl4", "note": "3d5/2 of surface Mo bonded to 10 Mo, and to Cl of the species; its sort is unchecked against measurements", "r²SCAN": -0.17, "RPBE": -0.18, "PBEsol": -0.17}], "agreement": {"margin": 0.1, "all methods": {"on_each_member's_sign": {"agree": 5, "disagree": 0}, "on_each_pair's_order": {"agree": 0, "disagree": 0, "too_close_to_tell": 10}}, "RPBE against r²SCAN": {"on_each_member's_sign": {"agree": 5, "disagree": 0}, "on_each_pair's_order": {"agree": 0, "disagree": 0, "too_close_to_tell": 10}, "mean_difference": -0.004, "mean_absolute_difference_as_percent_of_the_mean_size": 1.9, "mean_absolute_difference_in_changes_between_members_as_percent_of_their_mean_size": null}, "PBEsol against r²SCAN": {"on_each_member's_sign": {"agree": 5, "disagree": 0}, "on_each_pair's_order": {"agree": 0, "disagree": 0, "too_close_to_tell": 10}, "mean_difference": -0.008, "mean_absolute_difference_as_percent_of_the_mean_size": 3.7, "mean_absolute_difference_in_changes_between_members_as_percent_of_their_mean_size": null}}}, {"quantity": "Cl 2p3/2 binding energy from the Fermi level, in eV", "methods_and_checks": ["Plane-wave PAW DFT in VASP 6.6.1, as the difference of total energies with and without a core hole, corrected on a surface for the hole's periodic images. Each functional takes the same structure, which r²SCAN+rVV10 in our DFT code relaxed, mostly from a learned potential's proposal. Each element's binding energies are tied to one measured line, so the functionals' agreement on their size shows little, and it's their changes between members that test them. The runs have a frozen core, and on our test molecules r²SCAN's 2p shifts of Al, Si, P and S were on average 6 to 7% larger than all-electron PySCF's, by up to 0.6 eV, and some metals' were off by as large a share or more. A small shift whose initial- and final-state parts nearly cancel can be off by a larger one. A member with unlike atoms of an element gives the sort that its note names. Unless the quantity names an element, that atom can be of another element from one member to the next, as the one that binds comes first. Outside metals each face has its own zero, its vacuum level, so a change of binding energy between faces includes that of their potentials, and spectra wouldn't show it as it stands. Members can differ in their site and coverage, and their own records have the known errors."], "members": [{"member": "SiH3Cl", "note": "2p3/2 of Cl in SiH3Cl, bonded to Si; its sort is unchecked against measurements", "r²SCAN": 199.35, "RPBE": 199.36, "PBEsol": 199.31}, {"member": "SiH2Cl2", "note": "2p3/2 of Cl in SiH2Cl2, bonded to Si, and to Mo of the surface; its sort is unchecked against measurements", "r²SCAN": 198.88, "RPBE": 198.9, "PBEsol": 198.9}, {"member": "SiHCl3", "note": "2p3/2 of Cl in SiHCl3, bonded to Si, and to Mo of the surface; its sort is unchecked against measurements", "r²SCAN": 200.97, "RPBE": 200.83, "PBEsol": 200.78}, {"member": "SiCl4", "note": "2p3/2 of Cl in SiCl4, bonded to Si, and to Mo of the surface; its sort is unchecked against measurements", "r²SCAN": 200.88, "RPBE": 200.71, "PBEsol": 200.69}], "agreement": {"margin": 0.1, "all methods": {"on_each_member's_sign": {"agree": 4, "disagree": 0}, "on_each_pair's_order": {"agree": 5, "disagree": 0, "too_close_to_tell": 1}}, "RPBE against r²SCAN": {"on_each_member's_sign": {"agree": 4, "disagree": 0}, "on_each_pair's_order": {"agree": 5, "disagree": 0, "too_close_to_tell": 1}, "mean_difference": -0.07, "mean_absolute_difference_as_percent_of_the_mean_size": 0.0, "mean_absolute_difference_in_changes_between_members_as_percent_of_their_mean_size": 9.2}, "PBEsol against r²SCAN": {"on_each_member's_sign": {"agree": 4, "disagree": 0}, "on_each_pair's_order": {"agree": 5, "disagree": 0, "too_close_to_tell": 1}, "mean_difference": -0.1, "mean_absolute_difference_as_percent_of_the_mean_size": 0.1, "mean_absolute_difference_in_changes_between_members_as_percent_of_their_mean_size": 10.0}}}]}